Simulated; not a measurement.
{"formula": "RbKPuCl6", "space_group": "P-31c", "property": "band gap", "method": {"name": "HSE06, without phonons or spin–orbit coupling", "program": "dft", "known_error": "We have no test on such magnets, and in our tests on four magnetic dioxides of actinides HSE06 missed the measured gap by 0.3 eV on average."}, "notes": ["Spin–orbit coupling, which is left out, splits a partly filled f shell, and may change this gap markedly.", "The remaining notes are on the crystal's structure and ground state.", "A partly filled 5f shell has several states in r²SCAN, and a calculation can end in one that is up to 0.1 eV per atom above the lowest, with another gap and another ranking of the magnetic orders.", "r²SCAN puts the filled 5f levels of plutonium too high and the empty ones too low, so the real gap may be much wider than r²SCAN's, as it was by 1.5 to 2 eV in our tests of three dioxides.", "r²SCAN+rVV10 can choose the wrong magnetic order, or give one to a crystal that really has none."], "caution": "The crystal's structure or ground state is in some doubt; see the notes after the results.", "structure": {"cell": {"a": 7.701, "c": 12.08}, "sites": [["Rb", "2b", 0, 0, 0], ["K", "2c", "1/3", "2/3", 0.25], ["Pu", "2d", "2/3", "1/3", 0.25], ["Cl", "12i", 0.0493, 0.3915, 0.6289]], "relaxed_in": "r²SCAN+rVV10", "starting_structure": "a calculated one from the Alexandria database"}, "values": {"band_gap_eV": 2.88, "gap_type": "direct", "valence_top_at": "Γ", "conduction_bottom_at": "Γ", "least_direct_gap_eV": 2.88, "band_gap_with_spin_orbit_eV": null}, "ground_state": {"method": "r²SCAN+rVV10", "program": "dft", "energy_above_hull_meV_per_atom": 40, "band_gap_eV": 1.24, "band_gap_with_spin_orbit_eV": 1.15, "magnetic_order": "ferromagnetic", "kind_of_order_is_decided_in_this_method": false}, "notes_on_the_results": {"notes": ["Both edges belong to the majority spin.", "The conduction bands are as low at M, to within 0.01 eV.", "HSE06 with spin–orbit coupling isn't set up here for magnets. The change that the coupling makes in r²SCAN+rVV10 would leave a gap of 2.78 eV, but what it does to this partly filled shell there needn't hold in HSE06.", "The remaining notes are on the crystal's structure and ground state.", "The ground state's moments on plutonium are the spins alone, without the orbital moments that spin–orbit coupling brings. The real moments on plutonium, and their order, may be quite different, or they may vanish.", "The magnetic order is undecided, since the lowest states are too close to rank with confidence.", "A distortion to a lower symmetry strains the crystal by up to 1.1% and shifts atoms by up to 0.04 Å, which is averaged out in the structure that is given.", "The magnetic order is in doubt, since the runs that ranked the orders may have filled the orbitals differently."]}, "run_times": {"this_property": ["HSE06 single point with band energies, 2 runs (18 atoms, 18 k-points, bands at 4 k-points, spin-polarised): 6.8 to 13 min each on 32 vCPUs (Intel Xeon).", "PBEsol+U single point, 2 runs (18 atoms, 4 k-points, spin-polarised): 18 to 23 s each on 4 vCPUs (Intel Xeon).", "PBEsol+U search for the lowest filling of the orbitals (18 atoms, 4 k-points, spin-polarised, light settings): 3.3 min on 4 vCPUs (Intel Xeon).", "Together these used 11 vCPU-hours."]}}